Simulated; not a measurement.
{"material": "amorphous B₀.₅Ti₀.₅O₁.₀₇N₀.₄₆ on 4H-SiC", "family": "amorphous insulators on GaN and silicon carbide", "design": {"channel": "4H-SiC", "host": "B", "guest": "Ti", "share": 0.5, "nitrogen": 0.3}, "what": "one periodic stack of amorphous B₀.₅Ti₀.₅O₁.₀₇N₀.₄₆ and 4H-SiC(0001), with two interfaces", "formula": "Ti23B23C120H24N25O55Si120", "method": "Quenched from the melt with the learned potential PET-MAD, and partly relaxed in r²SCAN with the channel's inner planes held. The barriers use this stack's line-up, HSE06 edges for the channel, and dielectric-dependent PBE0 edges for the vibrating glass. The channel is two mirrored halves, whose backs are capped with hydrogen and face each other across a gap.", "check_against_measurements": {"summary": "Barriers for holes were compared with 18 photoemission values from three groups, mostly of simple oxides on GaN. A change of insulator within one group's values was 0.63 eV off, against 1.03 eV for predicting no change, but among the metal oxides alone it was hardly better than predicting no change. Barriers for electrons failed the same check (1.6 eV off, no better than no change), and oxynitrides, the interface's own dipole and the other properties are unchecked.", "properties": {"barrier for holes": {"bar": "missed, with an error in a change of 0.63 eV, where 0.5 was allowed and predicting no change gives 1.03", "least_change_taken_as_resolved": "0.65 eV"}}, "failed": {"barrier for electrons": "an error in a change of 1.63 eV, against a bar of 0.50 and 1.60 for predicting no change"}}, "known_limit": "Against 12 measured cases on GaN and SiC, ten of this method's conduction edges were within about 0.8 eV, as often high as low. MgO's was about 3 eV too low, and that of an oxide of Al and Ti 1.5 eV too high. So a change in the barrier for electrons between insulators was no better than predicting none.", "caveats": ["By our own rule, a cell is partly crystallised if its cations' strongest Bragg peak is over half a perfect crystal's. Glassy ones have 0.15 to 0.4 of it, and some lie between.", "The hybrid's gaps of these glasses can miss those of real films by about 2 eV either way. Silica's is 9.9 eV against a measured 8.9 (Afanas'ev and Stesmans, 2000), and MgO's barriers on GaN are 2.3 eV for holes and 0.1 for electrons, against a measured 1.2 and 2.8 (Supardan and colleagues, 2019)."], "quench_ps": 13.8, "partly_crystallised": false, "strongest_bragg_peak_of_the_cations": 0.195, "barriers_ev": {"electrons": 0.8, "holes": 0.129}, "r2scan_gap_at_one_k_point_ev": 0.948, "largest_force_left_ev_angstrom": 0.109, "structure_from_learned_potential": {"lattice_angstrom": [[9.228, 5.328, 0.0], [-9.228, 5.328, 0.0], [0.0, 0.0, 46.381]], "sites_fractional": [["Si", 0.0056, 0.5068, 0.5936], ["Si", 0.1671, 0.8395, 0.5907], ["Si", 0.9973, 0.0026, 0.5908], ["Si", 0.1673, 0.3344, 0.5905], ["Si", 0.3304, 0.6677, 0.5924], ["Si", 0.3362, 0.1704, 0.5882], ["Si", 0.4985, 0.5036, 0.591], ["Si", 0.6623, 0.8327, 0.5906], ["Si", 0.497, 0.0038, 0.5909], ["Si", 0.6696, 0.3381, 0.5888], ["Si", 0.8278, 0.6615, 0.5896], ["Si", 0.8356, 0.165, 0.5918], ["C", 0.1675, 0.671, 0.5782], ["C", 0.3328, 0.0024, 0.5759], ["C", 0.1655, 0.1671, 0.5769], ["C", 0.3322, 0.5025, 0.5774], ["C", 0.497, 0.835, 0.5784], ["C", 0.5027, 0.3395, 0.5762], ["C", 0.6643, 0.668, 0.5771], ["C", 0.8301, 0.9985, 0.5772], ["C", 0.669, 0.1683, 0.5784], ["C", 0.8391, 0.5019, 0.5767], ["C", 0.996, 0.8338, 0.5785], ["C", 0.0001, 0.3358, 0.579], ["Si", 0.1668, 0.6671, 0.5371], ["Si", 0.3332, 0.9999, 0.536], ["Si", 0.1662, 0.1667, 0.5363], ["Si", 0.3331, 0.5005, 0.5367], ["Si", 0.4989, 0.8333, 0.537], ["Si", 0.5005, 0.3349, 0.536], ["Si", 0.6659, 0.6667, 0.5364], ["Si", 0.8325, 0.9995, 0.5365], ["Si", 0.6674, 0.1667, 0.5369], ["Si", 0.8353, 0.5004, 0.5363], ["Si", 0.9993, 0.8335, 0.5369], ["Si", 0.9998, 0.3342, 0.5373], ["C", 0.1667, 0.5, 0.5231], ["C", 0.3333, 0.8333, 0.5231], ["C", 0.1667, 1.0, 0.5231], ["C", 0.3333, 0.3333, 0.5231], ["C", 0.5, 0.6667, 0.5231], ["C", 0.5, 0.1667, 0.5231], ["C", 0.6667, 0.5, 0.5231], ["C", 0.8333, 0.8333, 0.5231], ["C", 0.6667, 1.0, 0.5231], ["C", 0.8333, 0.3333, 0.5231], ["C", 0.0, 0.6667, 0.5231], ["C", 0.0, 0.1667, 0.5231], ["Si", 0.1667, 0.5, 0.4823], ["Si", 0.3333, 0.8333, 0.4823], ["Si", 0.1667, 1.0, 0.4823], ["Si", 0.3333, 0.3333, 0.4823], ["Si", 0.5, 0.6667, 0.4823], ["Si", 0.5, 0.1667, 0.4823], ["Si", 0.6667, 0.5, 0.4823], ["Si", 0.8333, 0.8333, 0.4823], ["Si", 0.6667, 1.0, 0.4823], ["Si", 0.8333, 0.3333, 0.4823], ["Si", 0.0, 0.6667, 0.4823], ["Si", 0.0, 0.1667, 0.4823], ["C", 0.1667, 0.6667, 0.4687], ["C", 0.3333, 0.0, 0.4687], ["C", 0.1667, 0.1667, 0.4687], ["C", 0.3333, 0.5, 0.4687], ["C", 0.5, 0.8333, 0.4687], ["C", 0.5, 0.3333, 0.4687], ["C", 0.6667, 0.6667, 0.4687], ["C", 0.8333, 0.0, 0.4687], ["C", 0.6667, 0.1667, 0.4687], ["C", 0.8333, 0.5, 0.4687], ["C", 0.0, 0.8333, 0.4687], ["C", 0.0, 0.3333, 0.4687], ["Si", 0.1667, 0.6667, 0.428], ["Si", 0.3333, 0.0, 0.428], ["Si", 0.1667, 0.1667, 0.428], ["Si", 0.3333, 0.5, 0.428], ["Si", 0.5, 0.8333, 0.428], ["Si", 0.5, 0.3333, 0.428], ["Si", 0.6667, 0.6667, 0.428], ["Si", 0.8333, 0.0, 0.428], ["Si", 0.6667, 0.1667, 0.428], ["Si", 0.8333, 0.5, 0.428], ["Si", 0.0, 0.8333, 0.428], ["Si", 0.0, 0.3333, 0.428], ["C", 1.0, 0.5, 0.4145], ["C", 0.1667, 0.8333, 0.4145], ["C", 0.0, 0.0, 0.4145], ["C", 0.1667, 0.3333, 0.4145], ["C", 0.3333, 0.6667, 0.4145], ["C", 0.3333, 0.1667, 0.4145], ["C", 0.5, 0.5, 0.4145], ["C", 0.6667, 0.8333, 0.4145], ["C", 0.5, 1.0, 0.4145], ["C", 0.6667, 0.3333, 0.4145], ["C", 0.8333, 0.6667, 0.4145], ["C", 0.8333, 0.1667, 0.4145], ["Si", 1.0, 0.5, 0.3737], ["Si", 0.1667, 0.8333, 0.3737], ["Si", 0.0, 0.0, 0.3737], ["Si", 0.1667, 0.3333, 0.3737], ["Si", 0.3333, 0.6667, 0.3737], ["Si", 0.3333, 0.1667, 0.3737], ["Si", 0.5, 0.5, 0.3737], ["Si", 0.6667, 0.8333, 0.3737], ["Si", 0.5, 1.0, 0.3737], ["Si", 0.6667, 0.3333, 0.3737], ["Si", 0.8333, 0.6667, 0.3737], ["Si", 0.8333, 0.1667, 0.3737], ["C", 0.1667, 0.6667, 0.3601], ["C", 0.3333, 0.0, 0.3601], ["C", 0.1667, 0.1667, 0.3601], ["C", 0.3333, 0.5, 0.3601], ["C", 0.5, 0.8333, 0.3601], ["C", 0.5, 0.3333, 0.3601], ["C", 0.6667, 0.6667, 0.3601], ["C", 0.8333, 0.0, 0.3601], ["C", 0.6667, 0.1667, 0.3601], ["C", 0.8333, 0.5, 0.3601], ["C", 0.0, 0.8333, 0.3601], ["C", 0.0, 0.3333, 0.3601], ["H", 0.1667, 0.6667, 0.337], ["H", 0.3333, 0.0, 0.337], ["H", 0.1667, 0.1667, 0.337], ["H", 0.3333, 0.5, 0.337], ["H", 0.5, 0.8333, 0.337], ["H", 0.5, 0.3333, 0.337], ["H", 0.6667, 0.6667, 0.337], ["H", 0.8333, 0.0, 0.337], ["H", 0.6667, 0.1667, 0.337], ["H", 0.8333, 0.5, 0.337], ["H", 0.0, 0.8333, 0.337], ["H", 0.0, 0.3333, 0.337], ["Si", 0.0036, 0.5057, 1.0], ["Si", 0.1646, 0.836, 0.0013], ["Si", 0.9992, 0.9977, 0.0005], ["Si", 0.1635, 0.3349, 0.9985], ["Si", 0.3339, 0.6691, 0.9998], ["Si", 0.3337, 0.1637, 0.0003], ["Si", 0.4993, 0.5045, 0.9992], ["Si", 0.666, 0.8354, 0.999], ["Si", 0.4968, 0.0021, 0.001], ["Si", 0.6677, 0.3357, 0.0073], ["Si", 0.8339, 0.6739, 0.9996], ["Si", 0.8347, 0.1698, 0.0006], ["C", 0.168, 0.6699, 0.0135], ["C", 0.3322, 0.0008, 0.0147], ["C", 0.1685, 0.1691, 0.012], ["C", 0.3311, 0.4996, 0.013], ["C", 0.5004, 0.8372, 0.0133], ["C", 0.4992, 0.335, 0.0125], ["C", 0.666, 0.6685, 0.0133], ["C", 0.8331, 0.002, 0.013], ["C", 0.6665, 0.1678, 0.0139], ["C", 0.8344, 0.5041, 0.0126], ["C", 0.9988, 0.8334, 0.0151], ["C", 0.0002, 0.3372, 0.0136], ["Si", 0.1672, 0.6671, 0.0543], ["Si", 0.3325, 0.9996, 0.055], ["Si", 0.167, 0.1671, 0.0538], ["Si", 0.3327, 0.5, 0.0539], ["Si", 0.4999, 0.8336, 0.0541], ["Si", 0.4992, 0.3338, 0.0548], ["Si", 0.6666, 0.6677, 0.054], ["Si", 0.8332, 0.9999, 0.0541], ["Si", 0.6667, 0.1662, 0.0553], ["Si", 0.8342, 0.5015, 0.0549], ["Si", 0.9995, 0.8334, 0.0549], ["Si", 0.0009, 0.3343, 0.0543], ["C", 0.1667, 0.5, 0.0677], ["C", 0.3333, 0.8333, 0.0677], ["C", 0.1667, 1.0, 0.0677], ["C", 0.3333, 0.3333, 0.0677], ["C", 0.5, 0.6667, 0.0677], ["C", 0.5, 0.1667, 0.0677], ["C", 0.6667, 0.5, 0.0677], ["C", 0.8333, 0.8333, 0.0677], ["C", 0.6667, 1.0, 0.0677], ["C", 0.8333, 0.3333, 0.0677], ["C", 0.0, 0.6667, 0.0677], ["C", 0.0, 0.1667, 0.0677], ["Si", 0.1667, 0.5, 0.1086], ["Si", 0.3333, 0.8333, 0.1086], ["Si", 0.1667, 1.0, 0.1086], ["Si", 0.3333, 0.3333, 0.1086], ["Si", 0.5, 0.6667, 0.1086], ["Si", 0.5, 0.1667, 0.1086], ["Si", 0.6667, 0.5, 0.1086], ["Si", 0.8333, 0.8333, 0.1086], ["Si", 0.6667, 1.0, 0.1086], ["Si", 0.8333, 0.3333, 0.1086], ["Si", 0.0, 0.6667, 0.1086], ["Si", 0.0, 0.1667, 0.1086], ["C", 0.1667, 0.6667, 0.1222], ["C", 0.3333, 0.0, 0.1222], ["C", 0.1667, 0.1667, 0.1222], ["C", 0.3333, 0.5, 0.1222], ["C", 0.5, 0.8333, 0.1222], ["C", 0.5, 0.3333, 0.1222], ["C", 0.6667, 0.6667, 0.1222], ["C", 0.8333, 0.0, 0.1222], ["C", 0.6667, 0.1667, 0.1222], ["C", 0.8333, 0.5, 0.1222], ["C", 0.0, 0.8333, 0.1222], ["C", 0.0, 0.3333, 0.1222], ["Si", 0.1667, 0.6667, 0.1629], ["Si", 0.3333, 0.0, 0.1629], ["Si", 0.1667, 0.1667, 0.1629], ["Si", 0.3333, 0.5, 0.1629], ["Si", 0.5, 0.8333, 0.1629], ["Si", 0.5, 0.3333, 0.1629], ["Si", 0.6667, 0.6667, 0.1629], ["Si", 0.8333, 0.0, 0.1629], ["Si", 0.6667, 0.1667, 0.1629], ["Si", 0.8333, 0.5, 0.1629], ["Si", 0.0, 0.8333, 0.1629], ["Si", 0.0, 0.3333, 0.1629], ["C", 1.0, 0.5, 0.1763], ["C", 0.1667, 0.8333, 0.1763], ["C", 0.0, 0.0, 0.1763], ["C", 0.1667, 0.3333, 0.1763], ["C", 0.3333, 0.6667, 0.1763], ["C", 0.3333, 0.1667, 0.1763], ["C", 0.5, 0.5, 0.1763], ["C", 0.6667, 0.8333, 0.1763], ["C", 0.5, 1.0, 0.1763], ["C", 0.6667, 0.3333, 0.1763], ["C", 0.8333, 0.6667, 0.1763], ["C", 0.8333, 0.1667, 0.1763], ["Si", 1.0, 0.5, 0.2171], ["Si", 0.1667, 0.8333, 0.2171], ["Si", 0.0, 0.0, 0.2171], ["Si", 0.1667, 0.3333, 0.2171], ["Si", 0.3333, 0.6667, 0.2171], ["Si", 0.3333, 0.1667, 0.2171], ["Si", 0.5, 0.5, 0.2171], ["Si", 0.6667, 0.8333, 0.2171], ["Si", 0.5, 1.0, 0.2171], ["Si", 0.6667, 0.3333, 0.2171], ["Si", 0.8333, 0.6667, 0.2171], ["Si", 0.8333, 0.1667, 0.2171], ["C", 0.1667, 0.6667, 0.2307], ["C", 0.3333, 0.0, 0.2307], ["C", 0.1667, 0.1667, 0.2307], ["C", 0.3333, 0.5, 0.2307], ["C", 0.5, 0.8333, 0.2307], ["C", 0.5, 0.3333, 0.2307], ["C", 0.6667, 0.6667, 0.2307], ["C", 0.8333, 0.0, 0.2307], ["C", 0.6667, 0.1667, 0.2307], ["C", 0.8333, 0.5, 0.2307], ["C", 0.0, 0.8333, 0.2307], ["C", 0.0, 0.3333, 0.2307], ["H", 0.1667, 0.6667, 0.2538], ["H", 0.3333, 0.0, 0.2538], ["H", 0.1667, 0.1667, 0.2538], ["H", 0.3333, 0.5, 0.2538], ["H", 0.5, 0.8333, 0.2538], ["H", 0.5, 0.3333, 0.2538], ["H", 0.6667, 0.6667, 0.2538], ["H", 0.8333, 0.0, 0.2538], ["H", 0.6667, 0.1667, 0.2538], ["H", 0.8333, 0.5, 0.2538], ["H", 0.0, 0.8333, 0.2538], ["H", 0.0, 0.3333, 0.2538], ["N", 0.2651, 0.0357, 0.8303], ["Ti", 0.265, 0.1283, 0.9212], ["Ti", 0.4388, 0.9204, 0.6641], ["O", 0.3384, 0.3256, 0.6816], ["B", 0.3437, 0.625, 0.8945], ["O", 0.939, 0.3859, 0.7578], ["N", 0.947, 0.5871, 0.7068], ["Ti", 0.0048, 0.051, 0.7089], ["O", 0.796, 0.3054, 0.6809], ["N", 0.0328, 0.5237, 0.6314], ["N", 0.3313, 0.2194, 0.8869], ["O", 0.047, 0.1122, 0.8722], ["O", 0.9582, 0.7806, 0.6652], ["B", 0.2374, 0.1642, 0.7506], ["B", 0.4203, 0.4981, 0.7361], ["Ti", 0.3307, 0.3287, 0.6434], ["B", 0.7361, 0.4909, 0.6376], ["O", 0.0616, 0.129, 0.8209], ["Ti", 0.0654, 0.6253, 0.8812], ["Ti", 0.2861, 0.6628, 0.7065], ["N", 0.8615, 0.4685, 0.8718], ["Ti", 0.5086, 0.204, 0.8866], ["O", 0.7395, 0.0791, 0.8571], ["O", 0.343, 0.6692, 0.9649], ["O", 0.9193, 0.2205, 0.7216], ["O", 0.7458, 0.4778, 0.7573], ["O", 0.9745, 0.6863, 0.7762], ["B", 0.0196, 0.0654, 0.9003], ["N", 0.5941, 0.5414, 0.8121], ["N", 0.926, 0.0872, 0.6726], ["B", 0.8239, 0.9071, 0.7886], ["B", 0.9844, 0.5332, 0.9362], ["B", 0.7694, 0.4682, 0.8491], ["O", 0.8506, 0.688, 0.9646], ["O", 0.6403, 0.8172, 0.6268], ["O", 0.8314, 0.181, 0.9657], ["N", 0.4821, 0.0216, 0.6273], ["N", 0.7451, 0.7562, 0.7856], ["N", 0.3217, 0.6534, 0.6303], ["B", 0.8186, 0.3875, 0.8976], ["Ti", 0.5114, 0.6754, 0.6498], ["B", 0.1774, 0.5714, 0.6433], ["N", 0.215, 0.5921, 0.8844], ["O", 0.668, 0.712, 0.688], ["O", 0.5397, 0.747, 0.8117], ["B", 0.2821, 0.8179, 0.7495], ["Ti", 0.593, 0.9778, 0.739], ["B", 0.9242, 0.0834, 0.6414], ["O", 0.8158, 0.8546, 0.8538], ["N", 0.9303, 0.4036, 0.9191], ["O", 0.5285, 0.2179, 0.7849], ["N", 0.3481, 0.559, 0.7255], ["Ti", 0.7803, 0.5958, 0.7913], ["N", 0.0724, 0.976, 0.9133], ["O", 0.138, 0.3261, 0.9631], ["O", 0.0152, 0.6618, 0.9231], ["Ti", 0.344, 0.0746, 0.7893], ["Ti", 0.57, 0.3035, 0.748], ["O", 0.3563, 0.1539, 0.9644], ["O", 0.1701, 0.8608, 0.6255], ["B", 0.4115, 0.0976, 0.6387], ["N", 0.3737, 0.0632, 0.6689], ["N", 0.1263, 0.7859, 0.8585], ["O", 0.593, 0.0358, 0.6854], ["O", 0.286, 0.8953, 0.7725], ["Ti", 0.0119, 0.8338, 0.9441], ["O", 0.7947, 0.6224, 0.624], ["B", 0.6008, 0.8973, 0.8045], ["Ti", 0.2324, 0.1794, 0.8488], ["Ti", 0.9579, 0.4924, 0.6731], ["B", 0.5281, 0.4329, 0.8332], ["O", 0.6524, 0.823, 0.9642], ["N", 0.3602, 0.156, 0.7395], ["O", 0.1753, 0.6815, 0.7414], ["N", 0.7191, 0.9403, 0.7173], ["O", 0.2319, 0.7973, 0.6794], ["O", 0.1622, 0.8494, 0.9661], ["Ti", 0.1583, 0.8987, 0.6636], ["Ti", 0.4944, 0.6668, 0.9454], ["O", 0.4914, 0.4441, 0.7464], ["Ti", 0.8709, 0.0221, 0.8452], ["O", 0.1402, 0.0244, 0.6921], ["O", 0.9605, 0.9943, 0.7772], ["O", 0.0004, 0.9799, 0.966], ["O", 0.1752, 0.3271, 0.6261], ["B", 0.739, 0.8255, 0.707], ["N", 0.7455, 0.4887, 0.6683], ["N", 0.5804, 0.2972, 0.705], ["O", 0.3932, 0.8654, 0.7288], ["O", 0.6776, 0.359, 0.6241], ["O", 0.851, 0.1444, 0.6272], ["O", 0.1605, 0.5323, 0.6738], ["O", 0.4954, 0.5084, 0.9642], ["O", 0.9569, 0.1272, 0.9168], ["B", 0.6945, 0.3552, 0.6852], ["O", 0.3796, 0.3467, 0.8355], ["O", 0.8735, 0.8403, 0.7163], ["O", 0.8284, 0.5279, 0.8235], ["N", 0.3544, 0.1797, 0.6251], ["O", 0.525, 0.0898, 0.8615], ["O", 0.5463, 0.969, 0.8219], ["O", 0.4445, 0.7496, 0.68], ["B", 0.6142, 0.68, 0.804], ["O", 0.7686, 0.9775, 0.8056], ["Ti", 0.7903, 0.1187, 0.6912], ["B", 0.8568, 0.2661, 0.7421], ["B", 0.0762, 0.0941, 0.7932], ["Ti", 0.8395, 0.6716, 0.6912], ["O", 0.4939, 0.0251, 0.9659], ["B", 0.1956, 0.9049, 0.8439], ["Ti", 0.961, 0.5655, 0.7491], ["O", 0.5767, 0.9155, 0.7735], ["O", 0.7034, 0.1885, 0.7433], ["O", 0.0081, 0.5174, 0.965], ["O", 0.1416, 0.1812, 0.7333], ["O", 0.6775, 0.307, 0.9061], ["O", 0.9877, 0.0171, 0.6264], ["B", 0.4258, 0.0803, 0.9501], ["B", 0.6075, 0.0439, 0.8466], ["N", 0.2174, 0.1489, 0.7808], ["Ti", 0.9739, 0.2711, 0.9392], ["Ti", 0.3751, 0.1896, 0.699], ["N", 0.4874, 0.5078, 0.6292], ["N", 0.4076, 0.0755, 0.9201], ["O", 0.6134, 0.3989, 0.8526], ["N", 0.4681, 0.6571, 0.9074]]}, "structure_after_r2scan": {"lattice_angstrom": [[9.228, 5.328, 0.0], [-9.228, 5.328, 0.0], [0.0, 0.0, 46.381]], "sites_fractional": [["Si", 0.0066, 0.5045, 0.5936], ["Si", 0.1663, 0.8368, 0.5906], ["Si", 0.9966, 1.0, 0.5908], ["Si", 0.1669, 0.3319, 0.5906], ["Si", 0.3319, 0.6675, 0.5924], ["Si", 0.336, 0.1671, 0.5886], ["Si", 0.4984, 0.501, 0.591], ["Si", 0.6635, 0.8308, 0.5903], ["Si", 0.4964, 0.0003, 0.5893], ["Si", 0.6694, 0.3352, 0.589], ["Si", 0.8278, 0.6586, 0.5901], ["Si", 0.8358, 0.1627, 0.5916], ["C", 0.1678, 0.6697, 0.578], ["C", 0.3309, 0.9998, 0.5753], ["C", 0.1656, 0.1649, 0.577], ["C", 0.332, 0.5008, 0.5775], ["C", 0.4984, 0.8327, 0.5777], ["C", 0.5024, 0.3366, 0.5764], ["C", 0.6652, 0.6658, 0.5772], ["C", 0.8302, 0.9966, 0.5768], ["C", 0.6694, 0.1666, 0.578], ["C", 0.8388, 0.4996, 0.5768], ["C", 0.9953, 0.8312, 0.5785], ["C", 0.0001, 0.3337, 0.5787], ["Si", 0.1668, 0.6669, 0.5371], ["Si", 0.3324, 0.9996, 0.5358], ["Si", 0.1663, 0.1661, 0.5365], ["Si", 0.3331, 0.5003, 0.5369], ["Si", 0.4991, 0.8327, 0.5368], ["Si", 0.5004, 0.3345, 0.5362], ["Si", 0.6661, 0.6663, 0.5365], ["Si", 0.8324, 0.9991, 0.5365], ["Si", 0.6678, 0.1667, 0.5368], ["Si", 0.8355, 0.5001, 0.5365], ["Si", 0.9989, 0.8328, 0.537], ["Si", 0.9998, 0.3338, 0.5373], ["C", 0.1667, 0.5, 0.5231], ["C", 0.3333, 0.8333, 0.5231], ["C", 0.1667, 1.0, 0.5231], ["C", 0.3333, 0.3333, 0.5231], ["C", 0.5, 0.6667, 0.5231], ["C", 0.5, 0.1667, 0.5231], ["C", 0.6667, 0.5, 0.5231], ["C", 0.8333, 0.8333, 0.5231], ["C", 0.6667, 1.0, 0.5231], ["C", 0.8333, 0.3333, 0.5231], ["C", 0.0, 0.6667, 0.5231], ["C", 0.0, 0.1667, 0.5231], ["Si", 0.1667, 0.5, 0.4823], ["Si", 0.3333, 0.8333, 0.4823], ["Si", 0.1667, 1.0, 0.4823], ["Si", 0.3333, 0.3333, 0.4823], ["Si", 0.5, 0.6667, 0.4823], ["Si", 0.5, 0.1667, 0.4823], ["Si", 0.6667, 0.5, 0.4823], ["Si", 0.8333, 0.8333, 0.4823], ["Si", 0.6667, 1.0, 0.4823], ["Si", 0.8333, 0.3333, 0.4823], ["Si", 0.0, 0.6667, 0.4823], ["Si", 0.0, 0.1667, 0.4823], ["C", 0.1667, 0.6667, 0.4687], ["C", 0.3333, 0.0, 0.4687], ["C", 0.1667, 0.1667, 0.4687], ["C", 0.3333, 0.5, 0.4687], ["C", 0.5, 0.8333, 0.4687], ["C", 0.5, 0.3333, 0.4687], ["C", 0.6667, 0.6667, 0.4687], ["C", 0.8333, 0.0, 0.4687], ["C", 0.6667, 0.1667, 0.4687], ["C", 0.8333, 0.5, 0.4687], ["C", 0.0, 0.8333, 0.4687], ["C", 0.0, 0.3333, 0.4687], ["Si", 0.1667, 0.6667, 0.428], ["Si", 0.3333, 0.0, 0.428], ["Si", 0.1667, 0.1667, 0.428], ["Si", 0.3333, 0.5, 0.428], ["Si", 0.5, 0.8333, 0.428], ["Si", 0.5, 0.3333, 0.428], ["Si", 0.6667, 0.6667, 0.428], ["Si", 0.8333, 0.0, 0.428], ["Si", 0.6667, 0.1667, 0.428], ["Si", 0.8333, 0.5, 0.428], ["Si", 0.0, 0.8333, 0.428], ["Si", 0.0, 0.3333, 0.428], ["C", 1.0, 0.5, 0.4145], ["C", 0.1667, 0.8333, 0.4145], ["C", 0.0, 0.0, 0.4145], ["C", 0.1667, 0.3333, 0.4145], ["C", 0.3333, 0.6667, 0.4145], ["C", 0.3333, 0.1667, 0.4145], ["C", 0.5, 0.5, 0.4145], ["C", 0.6667, 0.8333, 0.4145], ["C", 0.5, 1.0, 0.4145], ["C", 0.6667, 0.3333, 0.4145], ["C", 0.8333, 0.6667, 0.4145], ["C", 0.8333, 0.1667, 0.4145], ["Si", 1.0, 0.5, 0.3737], ["Si", 0.1667, 0.8333, 0.3737], ["Si", 0.0, 0.0, 0.3737], ["Si", 0.1667, 0.3333, 0.3737], ["Si", 0.3333, 0.6667, 0.3737], ["Si", 0.3333, 0.1667, 0.3737], ["Si", 0.5, 0.5, 0.3737], ["Si", 0.6667, 0.8333, 0.3737], ["Si", 0.5, 1.0, 0.3737], ["Si", 0.6667, 0.3333, 0.3737], ["Si", 0.8333, 0.6667, 0.3737], ["Si", 0.8333, 0.1667, 0.3737], ["C", 0.1667, 0.6667, 0.3601], ["C", 0.3333, 0.0, 0.3601], ["C", 0.1667, 0.1667, 0.3601], ["C", 0.3333, 0.5, 0.3601], ["C", 0.5, 0.8333, 0.3601], ["C", 0.5, 0.3333, 0.3601], ["C", 0.6667, 0.6667, 0.3601], ["C", 0.8333, 0.0, 0.3601], ["C", 0.6667, 0.1667, 0.3601], ["C", 0.8333, 0.5, 0.3601], ["C", 0.0, 0.8333, 0.3601], ["C", 0.0, 0.3333, 0.3601], ["H", 0.1667, 0.6667, 0.337], ["H", 0.3333, 0.0, 0.337], ["H", 0.1667, 0.1667, 0.337], ["H", 0.3333, 0.5, 0.337], ["H", 0.5, 0.8333, 0.337], ["H", 0.5, 0.3333, 0.337], ["H", 0.6667, 0.6667, 0.337], ["H", 0.8333, 0.0, 0.337], ["H", 0.6667, 0.1667, 0.337], ["H", 0.8333, 0.5, 0.337], ["H", 0.0, 0.8333, 0.337], ["H", 0.0, 0.3333, 0.337], ["Si", 0.0033, 0.5023, 0.0004], ["Si", 0.1647, 0.833, 0.0009], ["Si", 0.9991, 0.9946, 0.9997], ["Si", 0.1641, 0.3328, 0.9985], ["Si", 0.3337, 0.6666, 0.9997], ["Si", 0.3346, 0.1612, 0.9996], ["Si", 0.4993, 0.5022, 0.9991], ["Si", 0.666, 0.833, 0.9987], ["Si", 0.4972, 0.9986, 0.0013], ["Si", 0.6679, 0.3337, 0.0071], ["Si", 0.8335, 0.6711, 0.9994], ["Si", 0.8354, 0.1665, 0.0005], ["C", 0.1679, 0.6675, 0.0136], ["C", 0.3323, 0.9985, 0.0146], ["C", 0.1689, 0.1666, 0.0118], ["C", 0.3313, 0.4978, 0.0132], ["C", 0.5005, 0.8345, 0.0135], ["C", 0.4992, 0.3329, 0.0126], ["C", 0.6661, 0.6664, 0.0133], ["C", 0.8334, 0.9992, 0.013], ["C", 0.6671, 0.1659, 0.0138], ["C", 0.8344, 0.5018, 0.013], ["C", 0.9992, 0.8313, 0.015], ["C", 0.0001, 0.3344, 0.0138], ["Si", 0.1674, 0.6668, 0.0542], ["Si", 0.3321, 0.9989, 0.0547], ["Si", 0.167, 0.1664, 0.0534], ["Si", 0.3326, 0.4997, 0.0538], ["Si", 0.4998, 0.8331, 0.054], ["Si", 0.4991, 0.3334, 0.0547], ["Si", 0.6667, 0.6674, 0.0538], ["Si", 0.8334, 0.9992, 0.0538], ["Si", 0.6669, 0.166, 0.0552], ["Si", 0.834, 0.501, 0.0548], ["Si", 0.9994, 0.833, 0.0546], ["Si", 0.0009, 0.3336, 0.0542], ["C", 0.1667, 0.5, 0.0677], ["C", 0.3333, 0.8333, 0.0677], ["C", 0.1667, 1.0, 0.0677], ["C", 0.3333, 0.3333, 0.0677], ["C", 0.5, 0.6667, 0.0677], ["C", 0.5, 0.1667, 0.0677], ["C", 0.6667, 0.5, 0.0677], ["C", 0.8333, 0.8333, 0.0677], ["C", 0.6667, 1.0, 0.0677], ["C", 0.8333, 0.3333, 0.0677], ["C", 0.0, 0.6667, 0.0677], ["C", 0.0, 0.1667, 0.0677], ["Si", 0.1667, 0.5, 0.1086], ["Si", 0.3333, 0.8333, 0.1086], ["Si", 0.1667, 1.0, 0.1086], ["Si", 0.3333, 0.3333, 0.1086], ["Si", 0.5, 0.6667, 0.1086], ["Si", 0.5, 0.1667, 0.1086], ["Si", 0.6667, 0.5, 0.1086], ["Si", 0.8333, 0.8333, 0.1086], ["Si", 0.6667, 1.0, 0.1086], ["Si", 0.8333, 0.3333, 0.1086], ["Si", 0.0, 0.6667, 0.1086], ["Si", 0.0, 0.1667, 0.1086], ["C", 0.1667, 0.6667, 0.1222], ["C", 0.3333, 0.0, 0.1222], ["C", 0.1667, 0.1667, 0.1222], ["C", 0.3333, 0.5, 0.1222], ["C", 0.5, 0.8333, 0.1222], ["C", 0.5, 0.3333, 0.1222], ["C", 0.6667, 0.6667, 0.1222], ["C", 0.8333, 0.0, 0.1222], ["C", 0.6667, 0.1667, 0.1222], ["C", 0.8333, 0.5, 0.1222], ["C", 0.0, 0.8333, 0.1222], ["C", 0.0, 0.3333, 0.1222], ["Si", 0.1667, 0.6667, 0.1629], ["Si", 0.3333, 0.0, 0.1629], ["Si", 0.1667, 0.1667, 0.1629], ["Si", 0.3333, 0.5, 0.1629], ["Si", 0.5, 0.8333, 0.1629], ["Si", 0.5, 0.3333, 0.1629], ["Si", 0.6667, 0.6667, 0.1629], ["Si", 0.8333, 0.0, 0.1629], ["Si", 0.6667, 0.1667, 0.1629], ["Si", 0.8333, 0.5, 0.1629], ["Si", 0.0, 0.8333, 0.1629], ["Si", 0.0, 0.3333, 0.1629], ["C", 1.0, 0.5, 0.1763], ["C", 0.1667, 0.8333, 0.1763], ["C", 0.0, 0.0, 0.1763], ["C", 0.1667, 0.3333, 0.1763], ["C", 0.3333, 0.6667, 0.1763], ["C", 0.3333, 0.1667, 0.1763], ["C", 0.5, 0.5, 0.1763], ["C", 0.6667, 0.8333, 0.1763], ["C", 0.5, 1.0, 0.1763], ["C", 0.6667, 0.3333, 0.1763], ["C", 0.8333, 0.6667, 0.1763], ["C", 0.8333, 0.1667, 0.1763], ["Si", 1.0, 0.5, 0.2171], ["Si", 0.1667, 0.8333, 0.2171], ["Si", 0.0, 0.0, 0.2171], ["Si", 0.1667, 0.3333, 0.2171], ["Si", 0.3333, 0.6667, 0.2171], ["Si", 0.3333, 0.1667, 0.2171], ["Si", 0.5, 0.5, 0.2171], ["Si", 0.6667, 0.8333, 0.2171], ["Si", 0.5, 1.0, 0.2171], ["Si", 0.6667, 0.3333, 0.2171], ["Si", 0.8333, 0.6667, 0.2171], ["Si", 0.8333, 0.1667, 0.2171], ["C", 0.1667, 0.6667, 0.2307], ["C", 0.3333, 0.0, 0.2307], ["C", 0.1667, 0.1667, 0.2307], ["C", 0.3333, 0.5, 0.2307], ["C", 0.5, 0.8333, 0.2307], ["C", 0.5, 0.3333, 0.2307], ["C", 0.6667, 0.6667, 0.2307], ["C", 0.8333, 0.0, 0.2307], ["C", 0.6667, 0.1667, 0.2307], ["C", 0.8333, 0.5, 0.2307], ["C", 0.0, 0.8333, 0.2307], ["C", 0.0, 0.3333, 0.2307], ["H", 0.1667, 0.6667, 0.2538], ["H", 0.3333, 0.0, 0.2538], ["H", 0.1667, 0.1667, 0.2538], ["H", 0.3333, 0.5, 0.2538], ["H", 0.5, 0.8333, 0.2538], ["H", 0.5, 0.3333, 0.2538], ["H", 0.6667, 0.6667, 0.2538], ["H", 0.8333, 0.0, 0.2538], ["H", 0.6667, 0.1667, 0.2538], ["H", 0.8333, 0.5, 0.2538], ["H", 0.0, 0.8333, 0.2538], ["H", 0.0, 0.3333, 0.2538], ["N", 0.2838, 0.0021, 0.8355], ["Ti", 0.2663, 0.1139, 0.9207], ["Ti", 0.4267, 0.8889, 0.6592], ["O", 0.3462, 0.3181, 0.6812], ["B", 0.3293, 0.5906, 0.8968], ["O", 0.9476, 0.3557, 0.7549], ["N", 0.9546, 0.576, 0.7075], ["Ti", 0.0079, 0.0448, 0.7088], ["O", 0.8103, 0.2968, 0.6835], ["N", 0.0383, 0.5199, 0.6312], ["N", 0.334, 0.1959, 0.8863], ["O", 0.0476, 0.0916, 0.8714], ["O", 0.9597, 0.7644, 0.6665], ["B", 0.2407, 0.11, 0.751], ["B", 0.4189, 0.4694, 0.7361], ["Ti", 0.3299, 0.3222, 0.6435], ["B", 0.7414, 0.4849, 0.6381], ["O", 0.0677, 0.0713, 0.8201], ["Ti", 0.0545, 0.5853, 0.8836], ["Ti", 0.2945, 0.6432, 0.7063], ["N", 0.854, 0.4316, 0.8722], ["Ti", 0.507, 0.1679, 0.8862], ["O", 0.7381, 0.0088, 0.8596], ["O", 0.3419, 0.6648, 0.9649], ["O", 0.9313, 0.1747, 0.7226], ["O", 0.7463, 0.442, 0.7563], ["O", 0.9742, 0.6466, 0.7774], ["B", 0.0223, 0.0546, 0.8999], ["N", 0.5944, 0.4982, 0.8128], ["N", 0.9142, 0.0726, 0.6723], ["B", 0.8241, 0.8567, 0.7887], ["B", 0.9769, 0.5212, 0.9373], ["B", 0.7623, 0.4173, 0.8483], ["O", 0.8472, 0.68, 0.9646], ["O", 0.6464, 0.8143, 0.6263], ["O", 0.8335, 0.1717, 0.9656], ["N", 0.4723, 0.0078, 0.6249], ["N", 0.7372, 0.7066, 0.7852], ["N", 0.328, 0.662, 0.6303], ["B", 0.8069, 0.3624, 0.8991], ["Ti", 0.5319, 0.6712, 0.6508], ["B", 0.1836, 0.5689, 0.6429], ["N", 0.1928, 0.5346, 0.8887], ["O", 0.6689, 0.6966, 0.6853], ["O", 0.5459, 0.7074, 0.8151], ["B", 0.2871, 0.7829, 0.751], ["Ti", 0.5902, 0.9482, 0.7431], ["B", 0.9174, 0.0751, 0.6413], ["O", 0.8446, 0.8089, 0.8525], ["N", 0.9177, 0.3888, 0.9213], ["O", 0.5267, 0.1669, 0.7814], ["N", 0.354, 0.535, 0.7242], ["Ti", 0.7765, 0.5486, 0.7913], ["N", 0.0701, 0.9617, 0.9131], ["O", 0.1409, 0.3257, 0.9634], ["O", 0.0102, 0.6478, 0.9231], ["Ti", 0.3587, 0.022, 0.7954], ["Ti", 0.5645, 0.2725, 0.7462], ["O", 0.3604, 0.1487, 0.964], ["O", 0.1664, 0.8539, 0.6255], ["B", 0.41, 0.0862, 0.638], ["N", 0.3772, 0.0421, 0.6678], ["N", 0.1286, 0.7452, 0.8606], ["O", 0.6076, 0.0112, 0.6721], ["O", 0.2988, 0.8512, 0.7758], ["Ti", 0.0102, 0.8229, 0.9435], ["O", 0.7969, 0.6172, 0.6246], ["B", 0.6054, 0.855, 0.8063], ["Ti", 0.2324, 0.1428, 0.8489], ["Ti", 0.967, 0.4834, 0.6736], ["B", 0.525, 0.3864, 0.8327], ["O", 0.6518, 0.8203, 0.964], ["N", 0.3629, 0.1252, 0.7349], ["O", 0.1788, 0.6503, 0.7419], ["N", 0.6861, 0.9054, 0.7158], ["O", 0.2275, 0.7794, 0.679], ["O", 0.1628, 0.8437, 0.9658], ["Ti", 0.1584, 0.8878, 0.664], ["Ti", 0.4928, 0.6615, 0.9456], ["O", 0.4836, 0.4098, 0.7475], ["Ti", 0.8794, 0.9724, 0.8446], ["O", 0.1458, 0.0272, 0.6887], ["O", 0.9621, 0.9341, 0.7777], ["O", 0.9995, 0.9736, 0.9655], ["O", 0.1761, 0.3241, 0.626], ["B", 0.731, 0.8105, 0.7051], ["N", 0.7568, 0.4779, 0.6684], ["N", 0.5875, 0.2826, 0.7041], ["O", 0.3949, 0.8391, 0.7295], ["O", 0.6794, 0.3533, 0.6242], ["O", 0.8521, 0.1429, 0.6266], ["O", 0.1653, 0.5188, 0.6729], ["O", 0.4937, 0.5034, 0.9643], ["O", 0.9712, 0.1283, 0.916], ["B", 0.7058, 0.3439, 0.6854], ["O", 0.3759, 0.303, 0.8333], ["O", 0.8691, 0.8355, 0.7145], ["O", 0.8175, 0.4623, 0.8219], ["N", 0.3545, 0.1741, 0.6257], ["O", 0.5446, 0.0539, 0.8648], ["O", 0.555, 0.935, 0.823], ["O", 0.4455, 0.7324, 0.6794], ["B", 0.6129, 0.636, 0.805], ["O", 0.7745, 0.9325, 0.8059], ["Ti", 0.7723, 0.0923, 0.6915], ["B", 0.8698, 0.2313, 0.7405], ["B", 0.0817, 0.0279, 0.7931], ["Ti", 0.8448, 0.6584, 0.693], ["O", 0.4954, 0.0168, 0.9663], ["B", 0.2064, 0.8683, 0.8479], ["Ti", 0.9669, 0.5363, 0.7491], ["O", 0.5768, 0.8662, 0.7755], ["O", 0.7155, 0.1563, 0.7389], ["O", 0.0081, 0.5127, 0.9658], ["O", 0.1385, 0.133, 0.7377], ["O", 0.6652, 0.2839, 0.9075], ["O", 0.9841, 0.0113, 0.6262], ["B", 0.423, 0.066, 0.9503], ["B", 0.6149, 0.9965, 0.8491], ["N", 0.2229, 0.0737, 0.781], ["Ti", 0.9777, 0.2635, 0.9395], ["Ti", 0.3809, 0.1737, 0.6963], ["N", 0.4881, 0.5023, 0.6292], ["N", 0.399, 0.0501, 0.9205], ["O", 0.6055, 0.3466, 0.8519], ["N", 0.4626, 0.6428, 0.9077]]}, "definitions": "The barrier for holes is the channel's valence edge less the insulator's, and that for electrons is the insulator's conduction edge less the channel's. By our own rule, the glass's valence edge passes over one filled level for every 20 anions, which in oxides usually puts it 0.2 to 0.7 eV under the highest, and with nitrogen can put it further. Its conduction edge passes over up to as many empty levels that are spread over fewer than ten atoms.", "run_times": ["r²SCAN and HSE06 on the channel's crystal (8 atoms): 8 s on 16 vCPUs (Intel Xeon).", "melt, quench and vibrations of the glass with PET-MAD, 6 runs (121 atoms): 1,497 to 3,290 s each on 4 vCPUs (AMD EPYC, Intel Xeon).", "r²SCAN relaxation of the glass in the DFT code, 6 runs (121 atoms): 333 to 640 s each on 16 vCPUs (AMD EPYC, Intel Xeon).", "levels of the glass in the DFT code, once with HSE06 and twice with dielectric-dependent PBE0, 6 runs (121 atoms): 340 to 1,457 s each on 16 vCPUs (AMD EPYC, Intel Xeon).", "melt and quench of the insulator on the channel with PET-MAD, 10 runs (294 atoms): 616 to 1,744 s each on 16 vCPUs (AMD EPYC, Intel Xeon).", "r²SCAN relaxation of the stack in the DFT code, 10 runs (390 atoms): 265 to 1,107 s each on 16 vCPUs (Intel Xeon)."]}